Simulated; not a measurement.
{"formula": "La2IrAu3Ge4", "space_group": "P4mm", "property": "Mössbauer parameters", "of": {"nucleus": "193Ir"}, "method": {"name": "r²SCAN", "program": "dft", "known_error": "These runs use's own PAW data, which differ from the ground state's."}, "notes": ["Spin–orbit coupling is left out, which can move the gradients at and beside Ir and Au. In our tests it moved some heavy elements' by next to nothing, and Bi's in Bi₂Se₃ by over half."], "values": {"sites": {"Ir": {"isomer_shift_mm_per_s": 0.21, "quadrupole_splitting_mm_per_s": 0.19, "Vzz_1e21_V_per_m2": 1.23, "asymmetry": 0, "Vzz_axis": "along c (towards a neighbouring Ge)"}}}, "structure": {"cell": {"a": 4.461, "c": 10.261}, "sites": [["La", "1a", 0, 0, 0], ["La", "1b", 0.5, 0.5, 0.4898], ["Ir", "1a", 0, 0, 0.3552], ["Au", "1b", 0.5, 0.5, 0.117], ["Au", "2c", 0.5, 0, 0.7392], ["Ge", "1a", 0, 0, 0.5909], ["Ge", "1b", 0.5, 0.5, 0.8729], ["Ge", "2c", 0.5, 0, 0.2501]], "relaxed_in": "r²SCAN", "starting_structure": "a guess, made by putting other elements into another crystal's structure, and relaxing or resizing it with learned potentials"}, "ground_state": {"method": "r²SCAN", "program": "dft", "energy_above_hull_meV_per_atom": 0, "magnetic_order": "none"}, "notes_on_the_results": {"notes": ["The parameters are for atoms at rest. Velocities are for the γ ray of 73 keV. The splitting has the sign of eQVzz, for the ground level's tabulated quadrupole moment Q of +751 mb (Stone, IAEA, INDC(NDS)-0833, 2021).", "At Ir, a coarser mesh of k-points changes the quadrupole splitting by 0.03 mm/s.", "By Löwdin's projections in the DFT code, Ir's d orbitals hold 8.09 electrons, and dxy + dx²−y² − (dxz + dyz)/2 − dz² is −0.07, with z along the axis of Vzz. These counts move charge from anions to cations, so they compare only between sites with like neighbours, and to about 0.03 electron. A positive imbalance makes Vzz more positive, but uneven p orbitals, which aren't counted, often outweigh it.", "The isomer shift is against Ir metal, from the density at the nucleus by a straight line that is fitted to the measured shifts of 7 sites. So few sites make the known error itself unsure, and five of them are complex ions, which we calculated in salts of our own choice."]}, "run_times": {"this_property": ["r²SCAN single point with electric field gradients (10 atoms, 1,960 k-points): 3.1 min on 4 vCPUs (Intel Xeon).", "r²SCAN single point with electric field gradients on a coarser k-mesh as a check (10 atoms, 968 k-points): 2.1 min on 4 vCPUs (Intel Xeon).", "r²SCAN single point (10 atoms, 432 k-points): 27 s on 4 vCPUs (AMD EPYC).", "Together these used 22 vCPU-minutes."]}}